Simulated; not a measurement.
{"formula": "Cs2NiPuO6", "space_group": "C2/m", "property": "refractive index and optical absorption", "method": {"name": "r²SCAN+U by independent particles, moved to HSE06's gap, without excitons, local fields, phonons or spin–orbit coupling", "program": "dft", "known_error": "We have no test on magnets, and in our tests on 54 other crystals with direct gaps over 1.2 eV, it missed the refractive index measured below the gap by 3% on average."}, "notes": ["Spin–orbit coupling, which is left out, splits a partly filled f shell, and may change the gap and this spectrum markedly.", "The onsets share the error of HSE06's gap. We have no test on such magnets, and in our tests on four magnetic dioxides of actinides HSE06 missed the measured gap by 0.3 eV on average.", "Coordinates of k are in the reciprocal axes of the conventional cell.", "The remaining notes are on the crystal's structure and ground state.", "A partly filled 5f shell has several states in r²SCAN, and a calculation can end in one that is up to 0.1 eV per atom above the lowest, with another gap and another ranking of the magnetic orders. An order of the 5f electrons can distort a crystal far more here than it really does: in our tests it strained a cubic one by 3.5%.", "r²SCAN puts the filled 5f levels of plutonium too high and the empty ones too low, so the real gap may be much wider than r²SCAN's, as it was by 1.5 to 2 eV in our tests of three dioxides.", "With spin–orbit coupling a gap in r²SCAN+U is usually too narrow, so it needn't be nearer the real one than the gap without.", "r²SCAN+U can choose the wrong magnetic order, or give one to a crystal that really has none."], "caution": "Some of these results are doubtful; see the notes after them.", "structure": {"cell": {"a": 15.449, "b": 6.474, "c": 10.63, "beta": 133.3}, "sites": [["Cs", "4i", 0.3325, 0, 0.4245], ["Cs", "4i", 0.3338, 0, 0.9274], ["Ni", "2a", 0, 0, 0], ["Ni", "2c", 0, 0, 0.5], ["Pu", "4i", 0.0122, 0, 0.7616], ["O", "4i", 0.1236, 0, 0.5026], ["O", "4i", 0.1465, 0, 0.0112], ["O", "8j", 0.0565, 0.1975, 0.1763], ["O", "8j", 0.0739, 0.2024, 0.6986]], "relaxed_in": "r²SCAN+U (U = 2.4 eV on Ni)", "starting_structure": "a calculated one from the Alexandria database"}, "values": {"refractive_index_at_long_wavelengths": 2.08, "electronic_permittivity": 4.32, "refractive_index_at_589_nm": 2.42, "refractive_index_at_589_nm_by_polarisation": {"along b": 2.03, "nearly perpendicular to the bc plane": 2.07, "at 3° from c": 3.03}, "birefringence_at_long_wavelengths": 0.459, "birefringence_at_589_nm": 1.001, "abbe_number": null, "onset_of_direct_absorption_at_1_per_μm_eV": 2.21, "onset_above_band_gap_eV": 0.2, "onset_of_direct_absorption_at_10_per_μm_eV": 2.25, "direct_absorption_at_589_nm_per_μm": 0.036, "efficiency_of_an_ideal_solar_cell_0.5_μm_thick_by_direct_absorption_percent": 15.7}, "ground_state": {"method": "r²SCAN+U", "program": "dft", "energy_above_hull_meV_per_atom": 134, "magnetic_order": "ferromagnetic", "kind_of_order_is_decided_in_this_method": false}, "notes_on_the_results": {"notes": ["Every transition is moved up by 1.22 eV, which makes the least direct gap 2.02 eV, as in HSE06. That is also its band gap, to within 0.02 eV.", "The transition across r²SCAN+U's least direct gap, at the zone-boundary point k = (0, 0, 0.5), is forbidden or nearly so: its Kane energy 2|p|²/m is under 0.01 eV. No transition at that point up to 3.0 eV higher has a mean Kane energy of 1 eV.", "The polarisations' onsets lie close together: their spread, from where one reaches 1 per μm to where all do, is 0.07 eV.", "Up to 9 eV, the mean ε₂, smoothed by 0.1 eV, has 8 peaks, of which the lowest in energy and the most prominent are 2.4 at 2.3 eV, 2.6 at 4.0 eV, 5.5 at 5.5 eV and 3.8 at 7.1 eV.", "Light of 589 nm lies above the direct gap, so the index there is the real part of a complex one, which we haven't tested and which can change fast with the wavelength. The mean index doesn't rise from 656 nm to 486, where it is 2.26 and 2.09, so it has no Abbe number.", "Sunlight (AM1.5G) offers 14.3 mA/cm² above the band gap of 2.01 eV, of which a film 500 nm thick on a mirror, with no reflection at its front, absorbs 10.0. With only the radiative loss of a perfect absorber with that gap, a film's efficiency would be 15.7%. That is as uncertain as the absorption near the edge.", "The shift exceeds the gap that it corrects, so the strength of the absorption near the edge is uncertain. Where that absorption is strong, the index is uncertain too, even at long wavelengths. In a magnet one shift for all transitions is crude, and those within an ion's own shell, which colour many such crystals, are missing. With Pu, spin–orbit coupling could lower the edge by anything from almost nothing to about 1.2 eV, and no value from this spectrum is corrected for that. If p, d or f levels of Pu form a band edge, spin–orbit coupling mixes them, which can brighten a weak or forbidden transition, though not one that parity forbids. r²SCAN+U misplaces the f levels of Pu, so the transitions from or to them are unreliable.", "The remaining notes are on the crystal's structure and ground state.", "The crystal's relaxation began in space group P-3m1 with 10 atoms in the primitive cell, and didn't keep that symmetry.", "The ground state's moments on plutonium are the spins alone, without the orbital moments that spin–orbit coupling brings. The real moments on plutonium, and their order, may be quite different, or they may vanish.", "The magnetic order is undecided, since an order that lay near or below parallel spins in rougher runs has no final run on this structure."]}, "run_times": {"this_property": ["HSE06 single point with band energies, 2 runs (20 atoms, 24 k-points, bands at 3 k-points, spin-polarised): 5.5 to 7.9 min each on 16 vCPUs (AMD EPYC).", "PBEsol+U single point, 2 runs (20 atoms, 12 k-points, spin-polarised): 75 s to 1.7 min each on 4 vCPUs (Intel Xeon).", "PBEsol+U search for the lowest filling of the orbitals (20 atoms, 12 k-points, spin-polarised, light settings): 3.6 min on 4 vCPUs (Intel Xeon).", "r²SCAN+U single point with independent-particle optics, 2 runs (20 atoms, 96 k-points, spin-polarised): 3.2 min (1 k-point for the optics, 62 empty bands) and 24 min (110 empty bands, k·p interpolation between the k-points) on 16 vCPUs (Intel Xeon).", "Together these used 11 vCPU-hours."]}}